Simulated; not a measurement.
{"formula": "ZrRu6Ga5", "space_group": "Cmmm", "property": "electric field gradients and quadrupole couplings", "method": {"name": "r²SCAN", "program": "dft", "known_error": "In our tests on 74 crystals, none a known magnet or with a U, 83 quadrupole couplings lay typically 10% from the measured ones, but small ones can be far off, and in four salts with nearly degenerate d orbitals Fe's Mössbauer splittings were mostly 1.6 to 3 times too large."}, "notes": ["The gradients are for atoms at rest. Vzz is the tensor's principal value of largest size. A coupling is the size of eQVzz/h, for the isotope's tabulated quadrupole moment Q (Stone, IAEA, INDC(NDS)-0833, 2021). A site's number counts its element's sites in the structure's order."], "caution": "Some of these results are doubtful; see the notes after them.", "values": {"sites": {"Zr": {"Vzz_1e21_V_per_m2": -0.5, "asymmetry": 0.44, "isotope": "91Zr", "quadrupole_coupling_size_MHz": 2.14, "highest_NQR_line_MHz": 0.621}, "Ru1": {"Vzz_1e21_V_per_m2": -2.13, "asymmetry": 0.14, "isotope": "101Ru", "quadrupole_coupling_size_MHz": 23.7, "highest_NQR_line_MHz": 7.07}, "Ru2": {"Vzz_1e21_V_per_m2": 1.43, "asymmetry": 0.08, "isotope": "101Ru", "quadrupole_coupling_size_MHz": 16.0, "highest_NQR_line_MHz": 4.78}, "Ga1": {"Vzz_1e21_V_per_m2": 3.54, "asymmetry": 0.98, "isotope": "69Ga", "quadrupole_coupling_size_MHz": 14.6, "highest_NQR_line_MHz": 8.4}, "Ga2": {"Vzz_1e21_V_per_m2": 1.95, "asymmetry": 0.38, "Vzz_axis": "along c", "isotope": "69Ga", "quadrupole_coupling_size_MHz": 8.06, "highest_NQR_line_MHz": 4.13}, "Ga3": {"Vzz_1e21_V_per_m2": -1.43, "asymmetry": 0.51, "Vzz_axis": "along b", "isotope": "69Ga", "quadrupole_coupling_size_MHz": 5.89, "highest_NQR_line_MHz": 3.07}}}, "structure": {"cell": {"a": 4.316, "b": 12.871, "c": 6.094}, "sites": [["Zr", "2a", 0, 0, 0], ["Ru", "4l", 0, 0.5, 0.2656], ["Ru", "8n", 0, 0.1737, 0.2544], ["Ga", "2d", 0, 0, 0.5], ["Ga", "4i", 0, 0.338, 0], ["Ga", "4j", 0, 0.3353, 0.5]], "relaxed_in": "r²SCAN", "starting_structure": "a calculated one from the Alexandria database"}, "ground_state": {"method": "r²SCAN", "program": "dft", "energy_above_hull_meV_per_atom": 0, "magnetic_order": "ferromagnetic", "kind_of_order_is_decided_in_this_method": false}, "notes_on_the_results": {"notes": ["The run for the nuclei lost most of the crystal's weak moments, so its values aren't those of the magnetic state.", "By Löwdin's projections, Ga1's p orbital along the axis of Vzz holds 0.70 electrons, and the two across it 0.76 each on average; Ga2's p orbital along the axis of Vzz holds 0.72 electrons, and the two across it 0.77 each on average; Ga3's p orbital along the axis of Vzz holds 0.74 electrons, and the two across it 0.73 each on average. These counts move charge from anions to cations, so they compare only between sites with like neighbours, and to about 0.03 electron. In our tests an imbalance of under 0.2 electron followed the gradient poorly.", "At Zr, Ru1 and Ru2, a coarser mesh of k-points may change the gradient by up to a quarter, or by 0.04 × 10²¹ V/m² where it is small.", "Where the asymmetry is near 1, Vzz's sign and axis say little.", "The remaining notes are on the crystal's structure and ground state.", "The magnetic order is undecided, since the lowest states are too close to rank with confidence. DFT often gives a metal weak moments that the real one lacks, so this one's may not be real."]}, "run_times": {"this_property": ["r²SCAN single point with electric field gradients, 2 runs (12 atoms, spin-polarised): 60 s (540 k-points) and 2.3 min (1,050 k-points) on 16 vCPUs (AMD EPYC).", "r²SCAN single point (12 atoms, 540 k-points, spin-polarised): 78 s on 16 vCPUs (AMD EPYC).", "Together these used 74 vCPU-minutes."]}}